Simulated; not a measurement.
{"material": "Two layers of GaS, parallel, in a vertical field", "series": ["Two layers of GaS, parallel: the vertical field changes"], "method": "Plane-wave PAW DFT in VASP, for free-standing layers, in r²SCAN+rVV10, rev-vdW-DF2 and LDA at 480 eV and 12×12 k-points. Each method's structures were relaxed with no field or carriers, and their atoms are held, so only the electrons respond. A uniform field is applied across the layers, with a dipole correction. The stated field is the one in the vacuum, which is D/ε₀, and is positive upward. HSE06 gives single points on the r²SCAN+rVV10 structures, at 350 eV and 9×9 k-points. Levels are generalised Kohn–Sham ones, on the mesh and the lines of symmetry, or for HSE06 on its mesh and at the main method's edges and valleys. There is no spin or spin–orbit coupling. Each layer's type of structure is assumed, and it may never have been made in that form. The FFT grids are set by hand, so that compared runs share them, and VASP warns wherever one is under its accurate size.", "definitions": "A stacking's letters are its planes' sites from the bottom, with capitals for the anions and a space between layers. Two layers are parallel if the sites run the same way from the first plane of each to its second. In the eclipsed stacking the facing anions lie over each other, and the hollow ones are a third and two thirds of the cell's long diagonal from it. The bridge lies midway between the hollows. The second hollow is the first's mirror image, and so has these gaps and energies, and the opposite steps, at the opposite fields. The potential's step is the electrostatic potential in the vacuum above less that below, and so is positive where the dipole points up. Here the applied field's own drop is taken out, so the step has the layers' own dipole and the induced one. The screened thickness is the step's slope against the field, which for a uniform slab is its thickness times 1 − 1/ε. A gap is null where it wasn't calculated, or where the vacuum's own levels come near the conduction edge. Each list runs over the stated points.", "known_errors": ["The response to a field wasn't checked against measurements. With no field, r²SCAN+rVV10's steps are 10% off measured ones in bilayers and 20% in thicker stacks, for BN and dichalcogenides. It puts MoS₂'s above those of WS₂, MoSe₂ and WSe₂, where the one study of all four puts it lowest.", "With the atoms held, the lattice's own response is missing.", "Band edges and gaps weren't checked against measurements. These methods' gaps, HSE06's included, are usually under a free layer's quasiparticle gap."], "fields_V_per_nm": [-2, -1, -0.4, 0, 0.4, 1, 2], "first hollow (AbbA BccB)": {"potential's_step_mV": {"r²SCAN+rVV10": [-2492.6, -1251.3, -506.7, -10.3, 486.2, 1230.7, 2471.9], "LDA": [-2547.1, -1285.2, -528.2, -23.5, 481.2, 1238.3, 2500.1], "HSE06": [-2464.7, null, null, -7.0, null, null, 2450.6]}, "screened_thickness_A": {"r²SCAN+rVV10": 12.41, "LDA": 12.62, "HSE06": 12.29}, "gap_eV": {"r²SCAN+rVV10": [2.243, 2.337, 2.373, 2.38, 2.37, 2.333, 2.24], "LDA": [1.882, 1.94, 1.958, 1.958, 1.95, 1.926, 1.863], "HSE06": [2.709, null, null, 2.857, null, null, 2.709]}}, "energies_meV_per_cell": {"the bridge over the first hollow (AbbA BccB)": {"r²SCAN+rVV10": [13.33, 13.29, 13.25, 13.23, 13.2, 13.16, 13.08], "LDA": [13.54, 13.43, 13.35, 13.3, 13.24, 13.15, 12.98]}}, "r²SCAN+rVV10_structure_of_the_first_hollow": {"cell_A": [[3.0972, -1.7882, 0.0], [3.0972, 1.7882, 0.0], [0.0, 0.0, 27.0]], "fractional_positions": {"S": "0.0000 0.0000 0.2711; 0.0000 0.0000 0.4410; 0.3333 0.3333 0.5590; 0.3333 0.3333 0.7289", "Ga": "0.3333 0.3333 0.3109; 0.3333 0.3333 0.4012; 0.6667 0.6667 0.5988; 0.6667 0.6667 0.6891"}}, "run_times": ["r²SCAN+rVV10 relaxation in VASP, 2 runs (4 atoms): 421 to 464 s each on 8 vCPUs (AMD EPYC).", "r²SCAN+rVV10 relaxation in VASP (8 atoms): 1,244 s on 16 vCPUs (AMD EPYC).", "r²SCAN+rVV10 relaxation in VASP (8 atoms): 1,087 s on 32 vCPUs (Intel Xeon).", "r²SCAN+rVV10 single point and bands in a field in VASP, 12 runs (8 atoms): 296 to 842 s each on 32 vCPUs (AMD EPYC, Intel Xeon).", "r²SCAN+rVV10 single point and bands in VASP, 2 runs (8 atoms): 360 to 476 s each on 32 vCPUs (AMD EPYC).", "rev-vdW-DF2 relaxation in VASP, 2 runs (4 to 8 atoms): 238 to 429 s each on 8 vCPUs (AMD EPYC, Intel Xeon).", "rev-vdW-DF2 relaxation in VASP (8 atoms): 411 s on 16 vCPUs (Intel Xeon).", "rev-vdW-DF2 single point and bands in a field in VASP, 6 runs (8 atoms): 178 to 296 s each on 16 vCPUs (AMD EPYC, Intel Xeon).", "rev-vdW-DF2 single point and bands in VASP (8 atoms): 162 s on 16 vCPUs (AMD EPYC).", "rev-vdW-DF2 single point and bands in a field in VASP, 6 runs (8 atoms): 103 to 192 s each on 32 vCPUs (AMD EPYC).", "rev-vdW-DF2 single point and bands in VASP (8 atoms): 182 s on 32 vCPUs (AMD EPYC).", "LDA relaxation in VASP, 2 runs (4 to 8 atoms): 93 to 310 s each on 8 vCPUs (AMD EPYC, Intel Xeon).", "LDA relaxation in VASP (8 atoms): 316 s on 16 vCPUs (AMD EPYC).", "LDA single point and bands in a field in VASP, 6 runs (8 atoms): 133 to 247 s each on 16 vCPUs (AMD EPYC).", "LDA single point and bands in VASP (8 atoms): 193 s on 16 vCPUs (AMD EPYC).", "LDA single point and bands in a field in VASP, 6 runs (8 atoms): 95 to 132 s each on 32 vCPUs (AMD EPYC, Intel Xeon).", "LDA single point and bands in VASP (8 atoms): 97 s on 32 vCPUs (Intel Xeon).", "HSE06-D3(BJ) single point in VASP, 3 runs (8 atoms): 898 to 1,463 s each on 32 vCPUs (AMD EPYC)."]}